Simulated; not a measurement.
{"formula": "Ag5BiS4", "space_group": "Immm", "property": "spin–orbit splittings at the band edges", "method": {"name": "r²SCAN with spin–orbit coupling", "program": "dft", "known_error": "In our tests on 11 semiconductors with no atom heavier than tellurium, r²SCAN's split-off energies were typically 5% under the measured ones (in Carrier and Wei, arXiv:cond-mat/0403409), while its gaps are usually too narrow, and its spin splittings have had only one test against measurement (Sakano et al., arXiv:1205.3005)."}, "notes": ["The bands, and so the gap, were made self-consistent with spin–orbit coupling, with no atom moved.", "The crystal has an inversion, which with time reversal keeps every level twofold, so no band's spins are split.", "Coordinates of k are in the reciprocal axes of the conventional cell.", "The remaining notes are on the crystal's structure and ground state.", "The ground state's two gaps alone don't show whether spin–orbit coupling has inverted the bands.", "r²SCAN puts Cu's and Ag's filled d levels too high, so such a compound's gap is typically 0.6 to 1.1 eV too narrow, and can close.", "With spin–orbit coupling a gap in r²SCAN is usually too narrow, unless the bands are inverted, so it needn't be nearer the real one than the gap without."], "caution": "Some of these results are doubtful; see the notes after them.", "values": {"r²SCAN_gap_without_the_coupling_eV": 0.59, "r²SCAN_gap_with_the_coupling_eV": 0.35, "valence_top_at": "near k = (0.2, 0.48, 0.01)", "conduction_bottom_at": "zone-boundary point k = (0, 0.5, 0.5)", "valence_spin_splitting_meV": 0, "valence_spin_splitting_coefficient_α_eV_Å": 0, "conduction_spin_splitting_meV": 0, "conduction_spin_splitting_coefficient_α_eV_Å": 0}, "structure": {"cell": {"a": 4.027, "b": 7.499, "c": 14.304}, "sites": [["Ag", "2a", 0, 0, 0], ["Ag", "8l", 0, 0.2548, 0.3201], ["Bi", "2d", 0.5, 0, 0.5], ["S", "4h", 0, 0.2678, 0.5], ["S", "4j", 0.5, 0, 0.3027]], "relaxed_in": "r²SCAN", "starting_structure": "a calculated one from the Alexandria database"}, "ground_state": {"method": "r²SCAN", "program": "dft", "energy_above_hull_meV_per_atom": 71, "magnetic_order": "none"}, "notes_on_the_results": {"notes": ["In so narrow a gap the coupling may have inverted the bands, which this calculation doesn't check.", "Without the coupling, neither edge is a threefold level that lies clear of the other bands, so no split-off energy is given.", "The remaining notes are on the crystal's structure and ground state.", "Another structure of this formula, one built by analogy in space group Cmc2_1, lies 52 meV per atom below the crystal."]}, "run_times": {"this_property": ["r²SCAN+SOC single point with band energies (10 atoms, 64 k-points, with a search for the band edges over many further k-points): 21 s on 16 vCPUs (AMD EPYC)."]}}